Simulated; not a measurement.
{"material": "amorphous Al₂O₃ on AlGaAs₂", "family": "amorphous insulators on silicon, germanium and other cubic channels", "design": {"channel": "AlGaAs2", "host": "Al", "guest": null, "share": 0.3, "nitrogen": 0}, "what": "one periodic stack of amorphous Al₂O₃ and AlGaAs₂(001), with two interfaces", "formula": "Al86Ga24As40O105", "method": "A stack is periodic, with two abrupt interfaces on AlGaAs₂(001), and has no native oxide, interlayer, hydrogen or fixed charge. Both of the channel's faces end in Al and Ga. The insulator has just enough extra anions to take the electrons of the faces' cut bonds. The channel is an unstrained, ordered cell of eight atoms, and not a random alloy. The insulator was melted and quenched between the faces by the learned potential PET-MAD, with every mass set to 25 u, under restraints that keep the channel whole, its back bonds free of anions, the anions apart and the film unpolarised. Then r²SCAN relaxed it for up to about eight steps at one k-point, with the channel's inner planes held, and lined up the two sides by the potentials at their atoms. The insulator's edges are medians over 6 cells of the glass alone, which PET-MAD quenched and r²SCAN relaxed. They are from PBE0 with 1/ε∞ of exact exchange, in one snapshot of PET-MAD's zero-point and 300 K vibrations. The channel's edges are HSE06's at r²SCAN's lattice, with the valence edge raised as spin–orbit coupling raises r²SCAN's. The code is our DFT code, but for the channel's lattice and spin–orbit shift and the glass's ε∞, which are VASP's.", "check_against_measurements": {"summary": "This method failed its check, against internal photoemission from one group on 12 channels and photoemission from seven groups on silicon. Between channels, a change in the insulator's conduction edge over the channel's valence edge was 0.68 eV off (root mean square), where 0.5 was allowed and predicting no change gives 0.70. A change of insulator was 0.69 eV off for electrons, against 0.64, and 0.87 for holes, against 0.92. Without silica, both were about twice as far off as predicting no change. Against internal photoemission, the conduction edges of insulators other than silica lay 0.5 eV too low on silicon, on average, and 0.5 eV too high on germanium. Barriers for holes were 0.7 eV too high on average, and Al₂O₃'s and HfO₂'s on silicon 0.9 to 2.3 eV too high. Nine of the alloy channels weren't compared, SiGe among them. The channel's gap, which the barrier for electrons subtracts, is unchecked, as are the density, the permittivity and the bonds.", "properties": {}}, "caveats": ["The potential feels no long-range field, and it sets where the ions near the interface end up, and so the interface's dipole. Melting eight pairs again in r²SCAN moved their mean barriers by up to 0.7 eV, and the standard errors leave that out.", "A stack has a gap if r²SCAN gives it over 0.3 eV at its one k-point. The others are averaged in, and the mean is unsound if they are the majority.", "By our own rule, a cell is partly crystallised if its cations' strongest Bragg peak is over half a perfect crystal's. Glassy ones have 0.15 to 0.4 of it, and some lie between.", "The hybrid's gaps of these glasses can miss those of real films by about 2 eV either way. Silica's is 9.9 eV against a measured 8.9 (Afanas'ev and Stesmans, 2000)."], "this_stack": {"electron_barrier_ev": 1.63, "hole_barrier_ev": 3.884, "r2scan_gap_at_one_k_point_ev": 1.925}, "mean_of_all_stacks": {"electron_barrier_ev": 1.497, "hole_barrier_ev": 4.017, "percent_with_a_gap": 100.0}, "partly_crystallised": false, "strongest_bragg_peak_of_the_cations": 0.226, "mean_atom_of_the_channel_faces": {"bonds_to_insulator_anions": 2.125, "bonds_to_insulator_cations": 0.312, "bonds_along_the_face": 0.0, "share_with_under_four_bonds": 0.062}, "largest_force_left_ev_angstrom": 0.081, "quench_ps": 13.8, "structure_from_learned_potential": {"lattice_angstrom": [[11.347, 0.0, 0.0], [0.0, 11.347, 0.0], [0.0, 0.0, 31.316]], "sites_fractional": [["Al", 0.0526, 0.028, 0.4558], ["Ga", 0.2636, 0.2203, 0.4464], ["Al", 0.9734, 0.4734, 0.4517], ["Ga", 0.2869, 0.7942, 0.4595], ["Al", 0.511, 0.9877, 0.4789], ["Ga", 0.7748, 0.2733, 0.4284], ["Al", 0.5673, 0.5072, 0.4692], ["Ga", 0.7532, 0.7307, 0.4485], ["As", 0.134, 0.3731, 0.4117], ["As", 0.4026, 0.11, 0.4065], ["As", 0.1367, 0.8782, 0.4096], ["As", 0.3923, 0.6302, 0.4148], ["As", 0.6183, 0.3902, 0.4021], ["As", 0.895, 0.1159, 0.4053], ["As", 0.6239, 0.8799, 0.4165], ["As", 0.8847, 0.6181, 0.403], ["Al", 0.0087, 0.2557, 0.3616], ["Ga", 0.2597, 0.0043, 0.3628], ["Al", 0.0088, 0.7543, 0.3628], ["Ga", 0.2582, 0.5113, 0.3665], ["Al", 0.4984, 0.2498, 0.3609], ["Ga", 0.7501, 0.9967, 0.3643], ["Al", 0.5011, 0.7543, 0.3655], ["Ga", 0.7531, 0.504, 0.3584], ["As", 0.1246, 0.125, 0.3171], ["As", 0.3754, 0.375, 0.3171], ["As", 0.1246, 0.625, 0.3171], ["As", 0.3754, 0.875, 0.3171], ["As", 0.6246, 0.125, 0.3171], ["As", 0.8754, 0.375, 0.3171], ["As", 0.6246, 0.625, 0.3171], ["As", 0.8754, 0.875, 0.3171], ["Al", 0.0, 0.0, 0.2718], ["Ga", 0.25, 0.25, 0.2718], ["Al", 0.0, 0.5, 0.2718], ["Ga", 0.25, 0.75, 0.2718], ["Al", 0.5, 0.0, 0.2718], ["Ga", 0.75, 0.25, 0.2718], ["Al", 0.5, 0.5, 0.2718], ["Ga", 0.75, 0.75, 0.2718], ["As", 0.1246, 0.375, 0.2265], ["As", 0.3754, 0.125, 0.2265], ["As", 0.1246, 0.875, 0.2265], ["As", 0.3754, 0.625, 0.2265], ["As", 0.6246, 0.375, 0.2265], ["As", 0.8754, 0.125, 0.2265], ["As", 0.6246, 0.875, 0.2265], ["As", 0.8754, 0.625, 0.2265], ["Al", 0.0, 0.25, 0.1812], ["Ga", 0.25, 0.0, 0.1812], ["Al", 0.0, 0.75, 0.1812], ["Ga", 0.25, 0.5, 0.1812], ["Al", 0.5, 0.25, 0.1812], ["Ga", 0.75, 0.0, 0.1812], ["Al", 0.5, 0.75, 0.1812], ["Ga", 0.75, 0.5, 0.1812], ["As", 0.1246, 0.125, 0.1359], ["As", 0.3754, 0.375, 0.1359], ["As", 0.1246, 0.625, 0.1359], ["As", 0.3754, 0.875, 0.1359], ["As", 0.6246, 0.125, 0.1359], ["As", 0.8754, 0.375, 0.1359], ["As", 0.6246, 0.625, 0.1359], ["As", 0.8754, 0.875, 0.1359], ["Al", 0.988, 0.011, 0.0873], ["Ga", 0.2478, 0.2502, 0.0911], ["Al", 0.9984, 0.4981, 0.0925], ["Ga", 0.2481, 0.7588, 0.0895], ["Al", 0.4966, 0.9987, 0.0882], ["Ga", 0.7489, 0.2534, 0.089], ["Al", 0.4971, 0.504, 0.0908], ["Ga", 0.7443, 0.7592, 0.091], ["As", 0.1194, 0.374, 0.0458], ["As", 0.3649, 0.1267, 0.0437], ["As", 0.114, 0.8811, 0.0445], ["As", 0.3855, 0.6374, 0.0441], ["As", 0.6233, 0.3835, 0.0453], ["As", 0.873, 0.1506, 0.0373], ["As", 0.6288, 0.8839, 0.0399], ["As", 0.8651, 0.6208, 0.0531], ["Al", 0.0081, 0.2902, 0.9844], ["Ga", 0.2093, 0.0337, 0.9998], ["Al", 0.9962, 0.7266, 0.0082], ["Ga", 0.2322, 0.5222, 0.0106], ["Al", 0.5044, 0.2483, 0.0042], ["Ga", 0.721, 0.047, 0.9944], ["Al", 0.5449, 0.7267, 0.9953], ["Ga", 0.7533, 0.5108, 0.0004], ["O", 0.4555, 0.446, 0.8094], ["O", 0.8514, 0.3925, 0.876], ["O", 0.7124, 0.8215, 0.8002], ["O", 0.5647, 0.1301, 0.501], ["O", 0.9986, 0.1062, 0.5763], ["O", 0.6772, 0.5177, 0.8915], ["O", 0.8743, 0.195, 0.8205], ["O", 0.363, 0.9352, 0.4863], ["O", 0.7584, 0.1762, 0.7493], ["O", 0.1176, 0.5992, 0.5753], ["O", 0.7933, 0.5084, 0.6342], ["Al", 0.5397, 0.2054, 0.9221], ["Al", 0.2371, 0.7485, 0.7473], ["O", 0.0907, 0.0224, 0.7167], ["O", 0.5905, 0.9314, 0.5265], ["Al", 0.316, 0.0783, 0.8758], ["Al", 0.7771, 0.3282, 0.7438], ["Al", 0.5884, 0.1782, 0.6269], ["Al", 0.386, 0.5869, 0.7776], ["Al", 0.2702, 0.0314, 0.5233], ["Al", 0.9085, 0.3469, 0.8275], ["O", 0.3649, 0.6871, 0.7282], ["Al", 0.3103, 0.5786, 0.5226], ["O", 0.0285, 0.9316, 0.9213], ["O", 0.0157, 0.3257, 0.5434], ["Al", 0.1558, 0.5158, 0.6241], ["O", 0.4363, 0.1573, 0.6381], ["Al", 0.8888, 0.8741, 0.9306], ["O", 0.4322, 0.3328, 0.5636], ["Al", 0.9308, 0.4491, 0.9189], ["Al", 0.4379, 0.0638, 0.7931], ["O", 0.25, 0.659, 0.795], ["O", 0.517, 0.3356, 0.8848], ["Al", 0.6008, 0.6324, 0.9137], ["O", 0.2554, 0.499, 0.9495], ["O", 0.5977, 0.1496, 0.9755], ["Al", 0.4099, 0.3237, 0.8433], ["O", 0.4814, 0.2137, 0.7151], ["Al", 0.139, 0.6043, 0.9377], ["O", 0.9327, 0.6292, 0.8147], ["O", 0.917, 0.1026, 0.6583], ["Al", 0.6176, 0.1212, 0.725], ["O", 0.8542, 0.3476, 0.6954], ["O", 0.1785, 0.3795, 0.5908], ["O", 0.0105, 0.5822, 0.9044], ["O", 0.2365, 0.7134, 0.5129], ["O", 0.6029, 0.5521, 0.5882], ["O", 0.3819, 0.5609, 0.576], ["O", 0.4611, 0.7615, 0.5692], ["O", 0.4717, 0.4472, 0.6596], ["Al", 0.3102, 0.0984, 0.6118], ["Al", 0.4964, 0.4294, 0.6038], ["O", 0.8154, 0.9668, 0.5576], ["O", 0.0554, 0.3537, 0.9309], ["Al", 0.7991, 0.1026, 0.8957], ["O", 0.4471, 0.3187, 0.9589], ["O", 0.6792, 0.3263, 0.8208], ["O", 0.8005, 0.4421, 0.5469], ["Al", 0.2339, 0.8004, 0.8314], ["Al", 0.7262, 0.142, 0.8064], ["O", 0.2781, 0.5839, 0.6485], ["O", 0.1789, 0.1014, 0.4775], ["O", 0.8961, 0.8332, 0.7132], ["O", 0.4795, 0.7693, 0.9485], ["O", 0.2438, 0.7838, 0.6063], ["Al", 0.8987, 0.4908, 0.6766], ["O", 0.2226, 0.9917, 0.9434], ["O", 0.0967, 0.6161, 0.9913], ["O", 0.4393, 0.1032, 0.906], ["O", 0.0851, 0.1514, 0.9761], ["O", 0.6404, 0.7585, 0.7202], ["O", 0.6106, 0.7686, 0.8762], ["Al", 0.0296, 0.8812, 0.7], ["O", 0.2232, 0.7346, 0.9323], ["Al", 0.1829, 0.0211, 0.7634], ["Al", 0.0841, 0.0795, 0.926], ["O", 0.6971, 0.2199, 0.9024], ["O", 0.8475, 0.7461, 0.4959], ["Al", 0.2115, 0.8657, 0.652], ["Al", 0.0654, 0.0746, 0.6621], ["O", 0.9558, 0.1271, 0.8926], ["O", 0.7998, 0.1819, 0.5297], ["O", 0.9755, 0.537, 0.5041], ["O", 0.4508, 0.5694, 0.9132], ["O", 0.1058, 0.7707, 0.8629], ["O", 0.7214, 0.7469, 0.6494], ["Al", 0.6851, 0.3688, 0.878], ["Al", 0.4998, 0.9122, 0.5744], ["O", 0.2233, 0.4533, 0.5156], ["O", 0.4595, 0.5844, 0.5023], ["O", 0.6786, 0.1753, 0.6732], ["O", 0.7866, 0.6827, 0.5661], ["Al", 0.6319, 0.7184, 0.7741], ["O", 0.9033, 0.7725, 0.9692], ["O", 0.0573, 0.315, 0.8417], ["O", 0.9659, 0.9812, 0.4955], ["Al", 0.5164, 0.6296, 0.5514], ["O", 0.8509, 0.5951, 0.7175], ["Al", 0.7218, 0.634, 0.6133], ["Al", 0.0165, 0.9727, 0.5471], ["Al", 0.7543, 0.3921, 0.5979], ["O", 0.333, 0.0576, 0.7476], ["O", 0.7424, 0.0227, 0.8504], ["O", 0.7886, 0.9965, 0.9389], ["Al", 0.3713, 0.7049, 0.9179], ["O", 0.8577, 0.8017, 0.8803], ["Al", 0.4887, 0.7967, 0.8399], ["Al", 0.0821, 0.4731, 0.5422], ["Al", 0.4988, 0.2701, 0.5129], ["O", 0.1608, 0.7905, 0.7], ["O", 0.3722, 0.1745, 0.8284], ["O", 0.359, 0.7464, 0.8642], ["O", 0.1678, 0.9319, 0.5442], ["Al", 0.8698, 0.3172, 0.5215], ["O", 0.5552, 0.915, 0.6247], ["O", 0.649, 0.624, 0.9712], ["O", 0.3059, 0.9884, 0.6581], ["Al", 0.3663, 0.688, 0.6128], ["Al", 0.82, 0.5902, 0.5195], ["Al", 0.4947, 0.3678, 0.7095], ["Al", 0.6067, 0.4427, 0.7928], ["O", 0.0686, 0.9238, 0.6454], ["Al", 0.7311, 0.8581, 0.8522], ["Al", 0.0985, 0.2302, 0.584], ["O", 0.2043, 0.8707, 0.7797], ["Al", 0.8493, 0.8176, 0.5457], ["O", 0.996, 0.8189, 0.5632], ["O", 0.6311, 0.388, 0.739], ["O", 0.6732, 0.1066, 0.5888], ["O", 0.38, 0.0162, 0.5678], ["O", 0.4963, 0.688, 0.7979], ["O", 0.8708, 0.4207, 0.9698], ["O", 0.2445, 0.9409, 0.8648], ["Al", 0.8262, 0.2189, 0.6653], ["Al", 0.022, 0.1546, 0.8399], ["O", 0.843, 0.2685, 0.6109], ["Al", 0.1463, 0.7688, 0.5594], ["O", 0.1775, 0.161, 0.8883], ["Al", 0.8488, 0.5691, 0.7757], ["Al", 0.2851, 0.3249, 0.5444], ["O", 0.6167, 0.3288, 0.6095], ["O", 0.2347, 0.1758, 0.5584], ["Al", 0.1513, 0.3151, 0.8871], ["Al", 0.3889, 0.4281, 0.9233], ["O", 0.4073, 0.4818, 0.7327], ["Al", 0.9712, 0.6956, 0.8617], ["O", 0.6905, 0.5967, 0.4832], ["O", 0.5847, 0.1054, 0.7829], ["O", 0.1076, 0.0866, 0.8037], ["O", 0.3512, 0.2667, 0.4944], ["Al", 0.8416, 0.12, 0.5844], ["Al", 0.4088, 0.0726, 0.6938], ["Al", 0.5721, 0.8305, 0.6707], ["O", 0.6931, 0.5742, 0.7848], ["O", 0.1645, 0.1626, 0.6332], ["O", 0.5417, 0.9887, 0.7039], ["O", 0.0373, 0.4957, 0.6571], ["Al", 0.6854, 0.0612, 0.5348], ["O", 0.5895, 0.3786, 0.4969], ["O", 0.2939, 0.3748, 0.8792], ["Al", 0.7876, 0.7375, 0.7006], ["O", 0.8721, 0.3576, 0.4663], ["Al", 0.1676, 0.8697, 0.9079], ["Al", 0.3965, 0.5831, 0.6866], ["O", 0.4692, 0.7045, 0.6557], ["O", 0.4504, 0.9318, 0.8198], ["O", 0.8716, 0.4129, 0.7779]]}, "structure_after_r2scan": {"lattice_angstrom": [[11.347, 0.0, 0.0], [0.0, 11.347, 0.0], [0.0, 0.0, 31.316]], "sites_fractional": [["Al", 0.0473, 0.0214, 0.4558], ["Ga", 0.2587, 0.2132, 0.4472], ["Al", 0.9707, 0.4662, 0.4522], ["Ga", 0.2816, 0.7852, 0.4599], ["Al", 0.5043, 0.9781, 0.4781], ["Ga", 0.7687, 0.2661, 0.4296], ["Al", 0.5649, 0.4949, 0.4701], ["Ga", 0.75, 0.7215, 0.4491], ["As", 0.1331, 0.3686, 0.4124], ["As", 0.3996, 0.1051, 0.4069], ["As", 0.1341, 0.8726, 0.4098], ["As", 0.3894, 0.6276, 0.4149], ["As", 0.6168, 0.386, 0.4023], ["As", 0.8921, 0.1131, 0.4059], ["As", 0.6237, 0.8735, 0.4174], ["As", 0.8838, 0.6134, 0.4038], ["Al", 0.0063, 0.2539, 0.3619], ["Ga", 0.2561, 0.0, 0.3628], ["Al", 0.0061, 0.7514, 0.3628], ["Ga", 0.2564, 0.5087, 0.3663], ["Al", 0.4957, 0.2466, 0.3612], ["Ga", 0.7482, 0.9941, 0.3644], ["Al", 0.4994, 0.7522, 0.3655], ["Ga", 0.7515, 0.5016, 0.3586], ["As", 0.1246, 0.125, 0.3171], ["As", 0.3754, 0.375, 0.3171], ["As", 0.1246, 0.625, 0.3171], ["As", 0.3754, 0.875, 0.3171], ["As", 0.6246, 0.125, 0.3171], ["As", 0.8754, 0.375, 0.3171], ["As", 0.6246, 0.625, 0.3171], ["As", 0.8754, 0.875, 0.3171], ["Al", 0.0, 0.0, 0.2718], ["Ga", 0.25, 0.25, 0.2718], ["Al", 0.0, 0.5, 0.2718], ["Ga", 0.25, 0.75, 0.2718], ["Al", 0.5, 0.0, 0.2718], ["Ga", 0.75, 0.25, 0.2718], ["Al", 0.5, 0.5, 0.2718], ["Ga", 0.75, 0.75, 0.2718], ["As", 0.1246, 0.375, 0.2265], ["As", 0.3754, 0.125, 0.2265], ["As", 0.1246, 0.875, 0.2265], ["As", 0.3754, 0.625, 0.2265], ["As", 0.6246, 0.375, 0.2265], ["As", 0.8754, 0.125, 0.2265], ["As", 0.6246, 0.875, 0.2265], ["As", 0.8754, 0.625, 0.2265], ["Al", 0.0, 0.25, 0.1812], ["Ga", 0.25, 0.0, 0.1812], ["Al", 0.0, 0.75, 0.1812], ["Ga", 0.25, 0.5, 0.1812], ["Al", 0.5, 0.25, 0.1812], ["Ga", 0.75, 0.0, 0.1812], ["Al", 0.5, 0.75, 0.1812], ["Ga", 0.75, 0.5, 0.1812], ["As", 0.1246, 0.125, 0.1359], ["As", 0.3754, 0.375, 0.1359], ["As", 0.1246, 0.625, 0.1359], ["As", 0.3754, 0.875, 0.1359], ["As", 0.6246, 0.125, 0.1359], ["As", 0.8754, 0.375, 0.1359], ["As", 0.6246, 0.625, 0.1359], ["As", 0.8754, 0.875, 0.1359], ["Al", 0.988, 0.0099, 0.0873], ["Ga", 0.2468, 0.2505, 0.0913], ["Al", 0.9984, 0.4977, 0.0925], ["Ga", 0.2468, 0.7587, 0.0897], ["Al", 0.4953, 0.9989, 0.0883], ["Ga", 0.7485, 0.253, 0.0893], ["Al", 0.4961, 0.5039, 0.0908], ["Ga", 0.7433, 0.7594, 0.0913], ["As", 0.1159, 0.3701, 0.0458], ["As", 0.3604, 0.1236, 0.0442], ["As", 0.1113, 0.8776, 0.0442], ["As", 0.3814, 0.6357, 0.0443], ["As", 0.6205, 0.3803, 0.0459], ["As", 0.8694, 0.1466, 0.0372], ["As", 0.6253, 0.8816, 0.0402], ["As", 0.8613, 0.6174, 0.0538], ["Al", 0.0015, 0.286, 0.9851], ["Ga", 0.2042, 0.032, 1.0], ["Al", 0.9915, 0.7226, 0.0086], ["Ga", 0.2286, 0.5188, 0.0111], ["Al", 0.5001, 0.2446, 0.0053], ["Ga", 0.7157, 0.0416, 0.9948], ["Al", 0.5394, 0.7229, 0.9966], ["Ga", 0.7497, 0.5062, 0.0013], ["O", 0.4475, 0.4355, 0.8104], ["O", 0.8451, 0.3828, 0.8771], ["O", 0.7028, 0.8118, 0.8008], ["O", 0.5582, 0.1195, 0.5007], ["O", 0.9915, 0.0934, 0.5774], ["O", 0.6745, 0.5062, 0.8982], ["O", 0.8652, 0.1833, 0.8217], ["O", 0.3571, 0.9253, 0.4864], ["O", 0.7513, 0.1645, 0.75], ["O", 0.1108, 0.5869, 0.5765], ["O", 0.7889, 0.4955, 0.6342], ["Al", 0.5333, 0.1984, 0.9234], ["Al", 0.229, 0.7368, 0.7485], ["O", 0.089, 0.0087, 0.7183], ["O", 0.5827, 0.9203, 0.5262], ["Al", 0.3081, 0.0691, 0.8786], ["Al", 0.769, 0.3168, 0.7446], ["Al", 0.5824, 0.1649, 0.6273], ["Al", 0.3771, 0.5749, 0.7782], ["Al", 0.2645, 0.0203, 0.5234], ["Al", 0.8977, 0.3357, 0.8283], ["O", 0.3553, 0.6735, 0.729], ["Al", 0.3048, 0.5672, 0.5227], ["O", 0.0226, 0.9232, 0.9229], ["O", 0.0096, 0.3134, 0.5441], ["Al", 0.1486, 0.5028, 0.6249], ["O", 0.4308, 0.144, 0.6387], ["Al", 0.8821, 0.8662, 0.9311], ["O", 0.4277, 0.3215, 0.5647], ["Al", 0.9232, 0.4418, 0.9198], ["Al", 0.4319, 0.0516, 0.7947], ["O", 0.242, 0.6473, 0.7962], ["O", 0.5098, 0.3279, 0.8858], ["Al", 0.595, 0.6248, 0.9166], ["O", 0.2502, 0.4941, 0.9499], ["O", 0.5933, 0.1456, 0.9769], ["Al", 0.4033, 0.3129, 0.8443], ["O", 0.4759, 0.2016, 0.7155], ["Al", 0.1326, 0.5981, 0.9384], ["O", 0.9242, 0.6191, 0.8157], ["O", 0.9184, 0.095, 0.6648], ["Al", 0.6109, 0.1082, 0.7253], ["O", 0.8437, 0.3361, 0.6958], ["O", 0.1719, 0.3672, 0.5916], ["O", 0.0031, 0.5754, 0.9055], ["O", 0.2306, 0.7019, 0.5135], ["O", 0.5958, 0.5401, 0.5891], ["O", 0.3748, 0.55, 0.5764], ["O", 0.4544, 0.7498, 0.5697], ["O", 0.4651, 0.4362, 0.6605], ["Al", 0.3049, 0.0856, 0.6123], ["Al", 0.4917, 0.4167, 0.605], ["O", 0.8077, 0.9562, 0.5572], ["O", 0.0489, 0.3469, 0.9313], ["Al", 0.7914, 0.094, 0.8962], ["O", 0.4418, 0.313, 0.96], ["O", 0.6733, 0.3246, 0.8225], ["O", 0.7955, 0.4296, 0.5477], ["Al", 0.2285, 0.7904, 0.8327], ["Al", 0.7219, 0.123, 0.8064], ["O", 0.2709, 0.571, 0.6491], ["O", 0.1746, 0.0929, 0.4778], ["O", 0.8888, 0.8206, 0.7137], ["O", 0.4763, 0.7599, 0.9487], ["O", 0.2362, 0.7721, 0.6072], ["Al", 0.8918, 0.4776, 0.6773], ["O", 0.2168, 0.9873, 0.9436], ["O", 0.092, 0.6118, 0.9921], ["O", 0.4317, 0.0961, 0.9082], ["O", 0.0796, 0.1464, 0.9769], ["O", 0.6333, 0.7466, 0.7204], ["O", 0.6052, 0.7561, 0.8769], ["Al", 0.0222, 0.8709, 0.7012], ["O", 0.218, 0.7285, 0.9334], ["Al", 0.1777, 0.01, 0.7653], ["Al", 0.0762, 0.0723, 0.9269], ["O", 0.6897, 0.2112, 0.9033], ["O", 0.843, 0.7357, 0.4969], ["Al", 0.2044, 0.8527, 0.6534], ["Al", 0.0644, 0.0638, 0.6642], ["O", 0.9479, 0.1182, 0.8937], ["O", 0.7943, 0.1714, 0.5285], ["O", 0.9706, 0.5263, 0.5052], ["O", 0.446, 0.5606, 0.9142], ["O", 0.0993, 0.7622, 0.8639], ["O", 0.7143, 0.7331, 0.6498], ["Al", 0.6785, 0.3615, 0.8794], ["Al", 0.4939, 0.9003, 0.5745], ["O", 0.2177, 0.4418, 0.5166], ["O", 0.4549, 0.5703, 0.5029], ["O", 0.6737, 0.1577, 0.6733], ["O", 0.7806, 0.671, 0.5669], ["Al", 0.624, 0.7084, 0.7743], ["O", 0.8956, 0.7657, 0.9702], ["O", 0.0481, 0.3055, 0.8422], ["O", 0.9621, 0.9731, 0.4956], ["Al", 0.5094, 0.6173, 0.5522], ["O", 0.8443, 0.5828, 0.718], ["Al", 0.7159, 0.6204, 0.6136], ["Al", 0.0116, 0.9612, 0.547], ["Al", 0.75, 0.3779, 0.5986], ["O", 0.3273, 0.0474, 0.7492], ["O", 0.7359, 0.0102, 0.8512], ["O", 0.782, 0.9887, 0.9397], ["Al", 0.3655, 0.6955, 0.919], ["O", 0.8521, 0.7926, 0.8809], ["Al", 0.4827, 0.7835, 0.8406], ["Al", 0.0766, 0.4611, 0.5431], ["Al", 0.494, 0.2596, 0.5136], ["O", 0.1524, 0.7778, 0.7014], ["O", 0.3667, 0.1629, 0.8301], ["O", 0.3528, 0.7348, 0.8651], ["O", 0.1625, 0.9201, 0.5443], ["Al", 0.8649, 0.3072, 0.521], ["O", 0.5512, 0.9028, 0.6247], ["O", 0.644, 0.6203, 0.9739], ["O", 0.2993, 0.9756, 0.6593], ["Al", 0.3584, 0.6756, 0.6133], ["Al", 0.8155, 0.5792, 0.52], ["Al", 0.4875, 0.3558, 0.7102], ["Al", 0.5984, 0.4343, 0.7932], ["O", 0.0626, 0.9134, 0.647], ["Al", 0.7244, 0.8459, 0.8528], ["Al", 0.0927, 0.2171, 0.5846], ["O", 0.199, 0.8595, 0.7811], ["Al", 0.8425, 0.8063, 0.5467], ["O", 0.9898, 0.8082, 0.5637], ["O", 0.6233, 0.3767, 0.7399], ["O", 0.6648, 0.0974, 0.5874], ["O", 0.3734, 0.0034, 0.5684], ["O", 0.489, 0.6757, 0.7983], ["O", 0.8681, 0.4129, 0.9716], ["O", 0.2398, 0.9315, 0.8659], ["Al", 0.8207, 0.2049, 0.6664], ["Al", 0.0148, 0.1452, 0.8409], ["O", 0.8366, 0.2523, 0.6116], ["Al", 0.1403, 0.7574, 0.5598], ["O", 0.1687, 0.1529, 0.8886], ["Al", 0.8425, 0.5573, 0.7762], ["Al", 0.28, 0.3134, 0.5454], ["O", 0.6122, 0.3173, 0.6115], ["O", 0.2287, 0.1643, 0.5586], ["Al", 0.1434, 0.3072, 0.8873], ["Al", 0.3832, 0.42, 0.9237], ["O", 0.3998, 0.4691, 0.7336], ["Al", 0.9651, 0.6865, 0.8623], ["O", 0.6878, 0.5853, 0.4834], ["O", 0.5786, 0.0929, 0.7838], ["O", 0.0989, 0.076, 0.8046], ["O", 0.3466, 0.258, 0.4952], ["Al", 0.8337, 0.1102, 0.5818], ["Al", 0.4023, 0.0597, 0.6948], ["Al", 0.5657, 0.8169, 0.6703], ["O", 0.6866, 0.5648, 0.785], ["O", 0.1611, 0.1498, 0.6335], ["O", 0.5345, 0.9756, 0.7047], ["O", 0.0314, 0.4815, 0.6584], ["Al", 0.6772, 0.0499, 0.5338], ["O", 0.5871, 0.3664, 0.4979], ["O", 0.287, 0.3647, 0.88], ["Al", 0.7804, 0.7249, 0.7009], ["O", 0.8694, 0.3503, 0.4663], ["Al", 0.1619, 0.8627, 0.9091], ["Al", 0.3885, 0.5704, 0.6873], ["O", 0.4605, 0.6932, 0.6565], ["O", 0.4446, 0.9181, 0.8202], ["O", 0.8652, 0.4012, 0.7783]]}, "definitions": "The barrier for holes is the channel's valence edge less the insulator's, and that for electrons is the insulator's conduction edge less the channel's. By our own rule, the glass's valence edge passes over one filled level for every 20 anions, which in oxides usually puts it 0.2 to 0.7 eV under the highest, and with nitrogen can put it further. Its conduction edge passes over up to as many empty levels that are spread over fewer than ten atoms.", "run_times": ["r²SCAN and HSE06 on the channel's crystal in our DFT code (8 atoms): 41 s on 16 vCPUs (AMD EPYC).", "melt, quench and vibrations of the glass with PET-MAD, 6 runs (125 atoms): 1,840 to 2,189 s each on 4 vCPUs (Intel Xeon).", "r²SCAN relaxation of the glass in our DFT code, 6 runs (125 atoms): 111 to 282 s each on 16 vCPUs (AMD EPYC, Intel Xeon).", "levels of the glass in our DFT code, once with HSE06 and twice with dielectric-dependent PBE0, 6 runs (125 atoms): 141 to 354 s each on 16 vCPUs (AMD EPYC, Intel Xeon).", "melt and quench of the insulator on the channel with PET-MAD, 10 runs (255 atoms): 1,080 to 1,514 s each on 16 vCPUs (AMD EPYC).", "r²SCAN relaxation of the stack in our DFT code, 10 runs (255 atoms): 149 to 390 s each on 16 vCPUs (AMD EPYC, Intel Xeon)."]}